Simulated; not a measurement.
{"formula": "Ag3Pb4F12", "space_group": "Im-3", "property": "relaxed structure and formation energy", "method": {"name": "r²SCAN", "program": "dft", "known_error": "On oxides and halides in our tests, it missed measured formation enthalpies by 0.07 eV per atom and volumes by 1% on average. Its competing phases and elements may have used any of our builds. Put on one zero, their energies agreed within 0.13 meV per atom in nine of ten, but about one magnetic run in fifty ended in another state."}, "notes": ["A learned potential took the relaxation's first steps, and DFT finished it. No distortion of lower symmetry was looked for, except any that an order of spins or orbitals brings, so the crystal may be unstable against one.", "The values with spin–orbit coupling rest on a further run, with no atom moved and the spins started along c. All the others leave it out. In our tests on four compounds of Pb, formation energies lay 0.12 eV per atom below measured enthalpies on average without the coupling, and 0.03 below with it.", "The hull is built from a list of measured and predicted phases of these elements, in the same method. Most of those were relaxed by a learned potential and then loosely by DFT, which in a few left the potential's cell as it was.", "In our tests the cohesive energies of 22 transition metals missed by 0.4 eV per atom on average, and a compound carries its elements' errors in proportion.", "Without spin–orbit coupling, which lowers free atoms of Tl, Pb, Bi and Po, the cohesive energy is too high.", "The states at the Fermi level are averaged over about 0.1 eV.", "The formation energy is relative to fcc Ag, fcc Pb and F₂ molecules.", "Our list of phases has no other structure of this formula, so none was compared.", "Without a U, r²SCAN can turn an insulating oxide or halide with moments into a metal.", "r²SCAN can give a metal moments that are too large, or that the real one lacks, and can choose the wrong order."], "caution": "Some of these results are doubtful; see the notes after them.", "structure": {"cell": {"a": 9.016}, "sites": [["Ag", "6b", 0, 0.5, 0.5], ["Pb", "8c", 0.25, 0.25, 0.25], ["F", "24g", 0, 0.1806, 0.3263]], "relaxed_in": "r²SCAN", "before_relaxation": {"source": "a calculated one from the Alexandria database", "space_group": "Im-3", "cell": {"a": 9.14}, "sites": [["Ag", "6b", 0, 0.5, 0.5], ["Pb", "8c", 0.25, 0.25, 0.25], ["F", "24g", 0, 0.1796, 0.3233]]}}, "values": {"formation_energy_eV_per_atom": -1.989, "energy_above_hull_meV_per_atom": 86, "cohesive_energy_eV_per_atom": 3.59, "band_gap_eV": 0.0, "states_at_fermi_level_per_eV_per_atom": 0.65, "unenhanced_sommerfeld_coefficient_mJ_per_K2_per_mol_of_atoms": 1.52, "density_g_per_cm3": 6.25, "volume_Å3_per_atom": 19.29, "magnetic_order": "ferromagnetic", "kind_of_order_is_decided_in_this_method": false, "net_moment_μB_per_formula_unit": 1.0, "formation_energy_with_spin_orbit_eV_per_atom": -1.91, "band_gap_with_spin_orbit_eV": 0.0, "states_at_fermi_level_with_spin_orbit_per_eV_per_atom": 0.64, "dimensions_of_bonding": 3, "is_polar": false, "nearest_neighbours_Å": {"Ag–F": 2.26, "Pb–F": 2.44}, "neighbours": {"Ag": "4 F at 2.26 Å [AgF₄ square]", "Pb": "6 F at 2.44 Å [PbF₆ octahedron, angles 84 to 96°]", "F": "1 Ag at 2.26 Å and 2 Pb at 2.44 Å"}, "shortest_distances_of_other_pairs_Å": {"Ag–Pb": 3.9}, "lowest_mixture_of_other_formulas": [{"formula": "PbF2", "space_group": "Fm-3m", "share_of_atoms": 0.474, "formation_energy_eV_per_atom": -2.557, "structure_is_from": "the Materials Project"}, {"formula": "AgPbF4", "space_group": "I4/mcm", "share_of_atoms": 0.316, "formation_energy_eV_per_atom": -1.962, "structure_is_from": "Alexandria"}, {"formula": "AgF", "space_group": "P6_3/mmc", "share_of_atoms": 0.21, "formation_energy_eV_per_atom": -1.159, "structure_is_from": "our own calculations"}], "energy_above_that_mixture_meV_per_atom": 86}, "notes_on_the_results": {"notes": ["Through its 4 F, Ag shares corners with 8 Pb. Through its 6 F, Pb shares corners with 6 Ag and 6 Pb (Pb–F–Pb 135°).", "The AgF in the mixture lies 20 meV per atom below a measured form, which is in space group Fm-3m (COD 9008598).", "The relaxed crystal is itself among the listed phases, one from Alexandria.", "The magnetic order is undecided, since the lowest states are too close to rank with confidence."]}, "run_times": {"relaxation_and_ground_state": ["The learned potential PET-MAD, first guess at the structure, which DFT may not use (19 atoms): 15 s on 4 vCPUs (Intel Xeon).", "r²SCAN single point, 3 runs (19 atoms): from 13 s (5×5×5 k-mesh, light settings) to 25 s (108 k-points, spin-polarised, light settings) on 4 vCPUs (Intel Xeon), summing to 61 s.", "r²SCAN single point, 6 runs (spin-polarised): from 12 s (19 atoms, 5×5×5 k-mesh, light settings) to 54 s (19 atoms, 256 k-points) on 16 vCPUs (Intel Xeon), summing to 2.4 min.", "r²SCAN relaxation (19 atoms, 5×5×5 k-mesh, spin-polarised, 4 steps): 19 s on 16 vCPUs (Intel Xeon).", "r²SCAN single point with band energies, 2 runs (19 atoms, 256 k-points, spin-polarised): 17 s (bands at 59 k-points) and 28 s (bands at 14 k-points) on 16 vCPUs.", "r²SCAN single point with density of states (19 atoms, 4×4×4 k-mesh, 8×8×8 k-mesh for the density of states, spin-polarised): 23 s on 16 vCPUs (Intel Xeon).", "r²SCAN+SOC single point with density of states (19 atoms, 4×4×4 k-mesh, 8×8×8 k-mesh for the density of states): 2.0 min on 16 vCPUs (AMD EPYC).", "Together these used 98 vCPU-minutes."]}}